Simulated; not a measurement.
{"formula": "Ba2LaCu4O8", "space_group": "Cmmm", "property": "electric field gradients and quadrupole couplings", "method": {"name": "r²SCAN", "program": "dft", "known_error": "In our tests on 74 crystals, none a known magnet or with a U, 83 quadrupole couplings lay typically 10% from the measured ones, but small ones can be far off, and in four salts with nearly degenerate d orbitals Fe's Mössbauer splittings were mostly 1.6 to 3 times too large."}, "notes": ["The gradients are for atoms at rest. Vzz is the tensor's principal value of largest size. A coupling is the size of eQVzz/h, for the isotope's tabulated quadrupole moment Q (Stone, IAEA, INDC(NDS)-0833, 2021). A site's number counts its element's sites in the structure's order.", "The gradients are those of the magnetic state, whose order, uneven filling of the orbitals or slight distortion can give a site a gradient or an asymmetry that the structure's symmetry forbids. Where it makes a site's atoms differ, the largest is given. An NQR line leaves out the hyperfine field of that order, which would split it.", "The remaining notes are on the crystal's structure and ground state.", "Without a U, r²SCAN can turn an insulating oxide or halide with moments into a metal.", "r²SCAN can give a metal moments that are too large, or that the real one lacks, and can choose the wrong order."], "caution": "Some of these results are doubtful; see the notes after them.", "structure": {"cell": {"a": 3.891, "b": 27.331, "c": 3.931}, "sites": [["Ba", "4i", 0, 0.1371, 0], ["La", "2a", 0, 0, 0], ["Cu", "4j", 0, 0.2866, 0.5], ["Cu", "4j", 0, 0.4339, 0.5], ["O", "4i", 0, 0.4416, 0], ["O", "4j", 0, 0.0574, 0.5], ["O", "4j", 0, 0.2183, 0.5], ["O", "4j", 0, 0.3529, 0.5]], "relaxed_in": "r²SCAN", "starting_structure": "a calculated one, made by putting other elements into a structure from the Materials Project or the Crystallography Open Database and relaxing it with the learned potential PET-OMat"}, "values": {"sites": {"Ba": {"Vzz_1e21_V_per_m2": 8.57, "asymmetry": 0.91, "isotope": "137Ba", "quadrupole_coupling_size_MHz": 48.9, "highest_NQR_line_MHz": 27.6}, "La": {"Vzz_1e21_V_per_m2": -12.0, "asymmetry": 0.13, "isotope": "139La", "quadrupole_coupling_size_MHz": 59.7, "highest_NQR_line_MHz": 12.8}, "Cu1": {"Vzz_1e21_V_per_m2": 6.77, "asymmetry": 0.64, "Vzz_axis": "along a (towards a neighbouring O)", "isotope": "63Cu", "quadrupole_coupling_size_MHz": 36.0, "highest_NQR_line_MHz": 19.2}, "Cu2": {"Vzz_1e21_V_per_m2": -7.69, "asymmetry": 0.12, "Vzz_axis": "along b", "isotope": "63Cu", "quadrupole_coupling_size_MHz": 40.9, "highest_NQR_line_MHz": 20.5}, "O1": {"Vzz_1e21_V_per_m2": 11.5, "asymmetry": 0.33, "isotope": "17O", "quadrupole_coupling_size_MHz": 7.13, "highest_NQR_line_MHz": 2.09}, "O2": {"Vzz_1e21_V_per_m2": 11.5, "asymmetry": 0.34, "isotope": "17O", "quadrupole_coupling_size_MHz": 7.1, "highest_NQR_line_MHz": 2.08}, "O3": {"Vzz_1e21_V_per_m2": 11.6, "asymmetry": 0.86, "isotope": "17O", "quadrupole_coupling_size_MHz": 7.17, "highest_NQR_line_MHz": 1.94}, "O4": {"Vzz_1e21_V_per_m2": 12.5, "asymmetry": 0.21, "isotope": "17O", "quadrupole_coupling_size_MHz": 7.72, "highest_NQR_line_MHz": 2.3}}}, "ground_state": {"method": "r²SCAN", "program": "dft", "energy_above_hull_meV_per_atom": 0, "magnetic_order": "antiferromagnetic"}, "notes_on_the_results": {"notes": ["By Löwdin's projections, Cu1's d orbitals hold 9.28 electrons, and dxy + dx²−y² − (dxz + dyz)/2 − dz² is +0.22, with z along the axis of Vzz; Cu2's d orbitals hold 9.31 electrons, and dxy + dx²−y² − (dxz + dyz)/2 − dz² is −0.44, with z along the axis of Vzz. These counts move charge from anions to cations, so they compare only between sites with like neighbours, and to about 0.03 electron. A positive imbalance makes Vzz more positive, but uneven p orbitals, which aren't counted, often outweigh it.", "At Ba, La, O1, O2, O3 and O4, a coarser mesh of k-points may change the gradient by up to a quarter, or by 0.04 × 10²¹ V/m² where it is small.", "Where the asymmetry is near 1, Vzz's sign and axis say little."]}, "run_times": {"this_property": ["r²SCAN single point with electric field gradients, 2 runs (30 atoms, spin-polarised): 2.1 min (147 k-points) and 3.4 min (300 k-points) on 16 vCPUs (AMD EPYC).", "r²SCAN single point (30 atoms, 243 k-points, spin-polarised): 3.7 min on 16 vCPUs (AMD EPYC).", "Together these used 2.5 vCPU-hours."]}}